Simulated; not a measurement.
{"formula": "TlIn2NpI6", "space_group": "R3", "property": "relaxed structure and formation energy", "method": {"name": "r²SCAN+U (U = 1 eV on Np)", "program": "dft", "known_error": "On 18 oxides and halides of Np and Pu in our tests, each left out of the fit of its elements' energies, it missed measured formation enthalpies by 0.04 eV per atom on average, but, partly against estimated enthalpies, it put some halides 0.05 to 0.27 too low."}, "notes": ["A learned potential took the relaxation's first steps, and DFT finished it. No distortion of lower symmetry was looked for, except any that an order of spins or orbitals brings, so the crystal may be unstable against one.", "The values with spin–orbit coupling rest on a further run, with no atom moved and the spins started along c. All the others leave it out.", "The hull is built from a list of measured and predicted phases of these elements, in the same method. Most of those were relaxed by a learned potential and then loosely by DFT, which in a few left the potential's cell as it was.", "The energies of the metals with a U, and of O₂, F₂ and Cl₂, each have a shift that is fitted to measured formation enthalpies.", "In our tests on halides, partly against estimated enthalpies, the method favoured trivalent Np too much, by up to 0.25 eV per atom, which bears on the energy above the hull.", "A label such as In1 counts that element's sites, in the structure's order.", "Our list of phases has no other structure of this formula, so none was compared.", "The moments on neptunium are the spins alone, without the orbital moment, which opposes the spin and is usually as large or larger. The real moments on neptunium, and their order, may be quite different, or they may vanish.", "Neptunium has no stable isotope, so this crystal is radioactive.", "The formation energy isn't corrected for spin–orbit coupling.", "In our tests on NpO₂ and PuO₂, the gap in r²SCAN+U was 0.9 to 1.4 eV too narrow (against the measured gaps in McCleskey et al., J. Appl. Phys. 113, 013515, 2013).", "r²SCAN+U can choose the wrong magnetic order, or give one to a crystal that really has none."], "caution": "Some of these results are doubtful; see the notes after them.", "values": {"formation_energy_eV_per_atom": -0.923, "energy_above_hull_meV_per_atom": 31, "band_gap_eV": 2.28, "gap_is_direct": false, "least_direct_gap_eV": 2.31, "density_g_per_cm3": 4.95, "volume_Å3_per_atom": 48.09, "magnetic_order": "ferromagnetic", "kind_of_order_is_decided_in_this_method": false, "net_moment_μB_per_formula_unit": 4.0, "band_gap_with_spin_orbit_eV": 2.33, "dimensions_of_bonding": 3, "is_polar": true, "nearest_neighbours_Å": {"Np–I": 3.12, "In–I": 3.44, "Tl–I": 3.46}, "neighbours": {"Tl": "6 I (3 at 3.46 and 3 at 3.55 Å) [TlI₆ octahedron, angles 85 to 102°]", "In1": "6 I (3 at 3.48 and 3 at 3.49 Å) [InI₆ octahedron, angles 77 to 101°]", "In2": "6 I (3 at 3.44 and 3 at 3.58 Å) [InI₆ octahedron, angles 76 to 107°]", "Np": "6 I (3 at 3.12 and 3 at 3.16 Å) [NpI₆ octahedron, angles 84 to 96°]", "I1": "1 Np at 3.16 Å, 2 In at 3.44 and 3.48 Å and 1 Tl at 3.46 Å", "I2": "1 Np at 3.12 Å, 2 In at 3.49 and 3.58 Å and 1 Tl at 3.55 Å"}, "lowest_mixture_of_other_formulas": [{"formula": "In2NpI5", "space_group": "Pnma", "share_of_atoms": 0.8, "formation_energy_eV_per_atom": -1.003, "structure_is_from": "Alexandria"}, {"formula": "TlI", "space_group": "Cmcm", "share_of_atoms": 0.2, "formation_energy_eV_per_atom": -0.754, "structure_is_from": "the Materials Project"}], "energy_above_that_mixture_meV_per_atom": 31}, "structure": {"cell": {"a": 8.63, "c": 22.371}, "sites": [["Tl", "3a", 0, 0, 0], ["In", "3a", 0, 0, 0.1956], ["In", "3a", 0, 0, 0.7069], ["Np", "3a", 0, 0, 0.5096], ["I", "9b", -0.0004, 0.7159, 0.5989], ["I", "9b", 0.0561, 0.3438, 0.0999]], "relaxed_in": "r²SCAN+U (U = 1 eV on Np)", "before_relaxation": {"source": "a calculated one from the Alexandria database", "space_group": "R3", "cell": {"a": 8.584, "c": 22.818}, "sites": [["Tl", "3a", 0, 0, 0], ["In", "3a", 0, 0, 0.1931], ["In", "3a", 0, 0, 0.7028], ["Np", "3a", 0, 0, 0.5086], ["I", "9b", 0.0019, 0.7163, 0.5952], ["I", "9b", 0.0529, 0.3475, 0.1002]]}}, "notes_on_the_results": {"notes": ["Through its 6 I, Tl shares a face with 1 In, edges with 3 In, and corners with 3 In and 6 Np. Through its 6 I, In1 shares a face with 1 Tl, edges with 3 Np, and corners with 3 Tl and 6 In (In–I–In 119 to 134°). Through its 6 I, In2 shares a face with 1 Np, edges with 3 Tl, and corners with 6 In (In–I–In 119 to 134°) and 3 Np. Through its 6 I, Np shares a face with 1 In, edges with 3 In, and corners with 6 Tl and 3 In.", "The formation energy is relative to hcp Tl, tetragonal In, Np's fitted energy and solid I₂.", "The magnetic order is undecided, since the lowest states are too close to rank with confidence. The spins lie 8.6 Å or more apart and hardly couple, so they would be paramagnetic at all but the lowest temperatures.", "Occupations of the f shells' natural orbitals, out of 1 for each spin, with U = 1 eV on Np: Np, majority 1.00 × 4, 0.04 × 2, 0.01 and minority 0.03 × 3, 0.01 × 3, 0.00. These 5f orbitals are found without spin–orbit coupling, which would mix them, so the real states are combinations of them.", "The electrons with a U may settle in several states, and this is the lowest that a search found in this cell.", "The band gap is indirect, from Γ to a point near k = (0.33, 0.2, 0.93). Both edges of the gap belong to the majority spin. The least direct gap within one spin lies at Γ. Here k is in the reciprocal axes of the conventional cell."]}, "run_times": {"relaxation_and_ground_state": ["The learned potential PET-OMat, first guess at the structure, which DFT may not use (10 atoms): 9 s on 4 vCPUs (Intel Xeon).", "r²SCAN+U single point, 7 runs (spin-polarised): from 32 s (10 atoms, 32 k-points, light settings) to 1.7 min (10 atoms, 25 k-points) on 4 vCPUs (Intel Xeon), summing to 7.0 min.", "r²SCAN+U single point, 2 runs (20 atoms, spin-polarised, light settings): 35 s (8 k-points) and 41 s (16 k-points) on 16 vCPUs (Intel Xeon).", "r²SCAN+U search for the lowest filling of the orbitals, 2 runs (10 atoms, 9 k-points, spin-polarised, light settings): 51 to 60 s each on 4 vCPUs (Intel Xeon).", "r²SCAN+U relaxation, 4 runs (spin-polarised): from 3.5 min (10 atoms, 128 k-points, 2 steps) to 7.9 min (20 atoms, 64 k-points, 2 steps) on 16 vCPUs (Intel Xeon), summing to 19 min.", "r²SCAN+U single point with band energies, 2 runs (10 atoms, 128 k-points, spin-polarised): 78 s (bands at 18 k-points) and 98 s (bands at 44 k-points) on 16 vCPUs (Intel Xeon).", "r²SCAN+U single point with band energies (10 atoms, 16 k-points, bands at 13 k-points, spin-polarised): 1.8 min on 4 vCPUs (Intel Xeon).", "r²SCAN+U+SOC single point with band energies (10 atoms, 16 k-points, bands at 13 k-points): 99 s on 16 vCPUs (Intel Xeon).", "Together these used 7.3 vCPU-hours."]}}